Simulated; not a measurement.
{"formula": "LaBiZnFeO6", "space_group": "Pc", "property": "band gap", "method": {"name": "HSE06, without phonons or spin–orbit coupling, but for the values that name the coupling", "program": "dft", "known_error": "In our tests on 44 magnetic insulators of 3d metals, HSE06 missed the measured gap, mostly an edge of absorption, by 0.7 eV on average, and was usually too wide."}, "notes": ["Whether the gap is direct is judged in the zone of the magnetic cell, which is twice as large as the crystal's primitive cell and folds its bands.", "HSE06 can hold up moments and open a false gap in a compound that is really a metal, as many with one d electron or a mixed valence are.", "That is with the moments along c, and is only an estimate, since a magnet's band edges may be other states in the two methods.", "The remaining notes are on the crystal's structure and ground state.", "r²SCAN+U can choose the wrong magnetic order, or give one to a crystal that really has none."], "caution": "The crystal's structure or ground state is in some doubt; see the notes after the results.", "structure": {"cell": {"a": 5.479, "b": 6.44, "c": 9.355, "beta": 124.51}, "sites": [["La", "2a", 0, 0.1461, 0], ["Bi", "2a", 0.2295, 0.3253, 0.7398], ["Zn", "2a", 0.4805, 0.1237, 0.4861], ["Fe", "2a", 0.7516, 0.2919, 0.2599], ["O", "2a", 0.0616, 0.0859, 0.3028], ["O", "2a", 0.3661, 0.3896, 0.2014], ["O", "2a", 0.4685, 0.0941, 0.6906], ["O", "2a", 0.5598, 0.2174, 0.0094], ["O", "2a", 0.8198, 0.2111, 0.4888], ["O", "2a", 0.9405, 0.4496, 0.8128]], "relaxed_in": "r²SCAN+U (U = 2.5 eV on Fe)", "starting_structure": "a calculated one from the Alexandria database"}, "values": {"band_gap_eV": 1.01, "gap_type": "indirect", "least_direct_gap_eV": 1.21, "band_gap_with_spin_orbit_eV": 1.0, "sizes_of_the_largest_moments_within_atomic_spheres_μB": {"Fe": 3.83, "O": 0.17}}, "ground_state": {"method": "r²SCAN+U", "program": "dft", "energy_above_hull_meV_per_atom": 136, "band_gap_eV": 0.43, "band_gap_with_spin_orbit_eV": 0.43, "magnetic_order": "antiferromagnetic"}, "notes_on_the_results": {"notes": ["The gap with spin–orbit coupling is HSE06's, less the 0.01 eV that the coupling takes from the gap in r²SCAN+U on this structure.", "The coupling changes the ground state's gap by at most a third, and on average narrows its direct gaps by under a third of the least one, so the bands are taken not to be inverted by it.", "The remaining notes are on the crystal's structure and ground state.", "The ground state's band edges weren't searched for again with spin–orbit coupling, so its gap with that may be too wide."]}, "run_times": {"this_property": ["HSE06 single point with band energies (40 atoms, 16 k-points, bands at 6 k-points, spin-polarised): 2.5 min on 32 vCPUs (AMD EPYC)."]}}